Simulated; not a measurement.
{"formula": "Sc7Sb", "space_group": "Fm-3m", "property": "plasma frequency and Fermi velocity", "method": {"name": "r²SCAN", "program": "The DFT code and BoltzTraP2 26.3.1", "known_error": "In our tests on 28 metals, its plasma frequencies missed the measured ones by 13% in the median and were mostly too high, most of all in the magnets Fe and FeSn, at 1.7 and 2.6 times the measured."}, "notes": ["BoltzTraP2 interpolated the bands from 1661 irreducible k-points. The sums over the Fermi surface are at 300 K, without spin–orbit coupling. The plasma frequency is Drude's, unscreened. All electrons are taken to have one mean free path λ, which isn't calculated. Correlations that make electrons heavier are left out.", "These are the figures of the magnetic order that is given, and can change much with that order.", "The remaining notes are on the crystal's structure and ground state.", "r²SCAN can give a metal moments that are too large, or that the real one lacks, and can choose the wrong order."], "caution": "The crystal's structure or ground state is in some doubt; see the notes after the results.", "values": {"plasma_frequency_eV": 2.37, "rms_fermi_velocity_1e5_m_per_s": 2.26, "resistivity_times_mean_free_path_1e-16_ohm_m2": 22.0, "spin_polarisation_of_current_percent": 32}, "structure": {"cell": {"a": 9.15}, "sites": [["Sc", "4a", 0, 0, 0], ["Sc", "24d", 0, 0.25, 0.25], ["Sb", "4b", 0.5, 0.5, 0.5]], "relaxed_in": "r²SCAN", "starting_structure": "a calculated one from the Alexandria database"}, "ground_state": {"method": "r²SCAN", "program": "dft", "energy_above_hull_meV_per_atom": 126, "magnetic_order": "ferromagnetic", "kind_of_order_is_decided_in_this_method": false}, "notes_on_the_results": {"notes": ["The mean plasma frequency is 1.92 eV for the majority spin and 1.38 eV for the minority spin, which add in squares. In these sums the two spins have 0.56 and 0.44 states per eV and atom, with root-mean-square velocities of 2.45 and 1.99 × 10⁵ m/s. With one relaxation time, the current's spin polarisation is 32%, in favour of the majority spin.", "The remaining notes are on the crystal's structure and ground state.", "The magnetic order is undecided, since the lowest states are too close to rank with confidence."]}, "run_times": {"this_property": ["r²SCAN single point with band energies (8 atoms, 8×8×8 k-mesh, bands at 20 k-points, spin-polarised): 22 s on 4 vCPUs (AMD EPYC).", "r²SCAN single point with band energies, 11 runs (8 atoms, 8×8×8 k-mesh, spin-polarised): from 10 s (bands at 104 k-points) to 30 s (bands at 830 k-points) on 16 vCPUs (AMD EPYC), summing to 4.0 min.", "BoltzTraP2, band interpolation and Boltzmann transport, 6 runs (8 atoms): from 5 s (17 bands, 20 irreducible k-points) to 48 s (18 bands, 1,661 irreducible k-points) on 4 vCPUs (AMD EPYC), summing to 85 s.", "Together these used 72 vCPU-minutes."]}}